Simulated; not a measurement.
{"formula": "Sr2Zn(OH)6", "space_group": "P2_1/c", "property": "band gap under pressure", "method": {"name": "r²SCAN, from cells of slightly less and more volume with the shape and atoms relaxed, at 0 K", "program": "dft", "known_error": "In our tests of r²SCAN on nine mostly stiff crystals without moments, the gap's dE/d ln V was on average 1.0 eV from the measured one and its dE/dP 7 meV per GPa, though a soft crystal's error per GPa can be many times that."}, "notes": ["The remaining notes are on the crystal's structure and ground state.", "The gap in r²SCAN is typically 20 to 30% too narrow, by our tests."], "values": {"gap_slope_with_pressure_meV_per_GPa": 64.5, "gap_slope_with_log_volume_eV": -3.89, "least_direct_gap_slope_with_log_volume_eV": -3.89, "hydrostatic_bulk_modulus_GPa": 60.4}, "structure": {"cell": {"a": 5.716, "b": 6.184, "c": 9.849, "beta": 124.78}, "sites": [["Sr", "4e", 0.2812, 0.0753, 0.746], ["Zn", "2a", 0, 0, 0], ["O", "4e", 0.1415, 0.0314, 0.2473], ["O", "4e", 0.2172, 0.7191, 0.0484], ["O", "4e", 0.3878, 0.2107, 0.0556], ["H", "4e", 0.2906, 0.5755, 0.8093], ["H", "4e", 0.3029, 0.7177, 0.9874], ["H", "4e", 0.2868, 0.1818, 0.469]], "relaxed_in": "r²SCAN", "starting_structure": "a measured one from the Crystallography Open Database"}, "ground_state": {"method": "r²SCAN", "program": "dft", "energy_above_hull_meV_per_atom": 0, "band_gap_eV": 4.18, "magnetic_order": "none"}, "notes_on_the_results": {"notes": ["With 2% less and more volume (steps of 0.02 in ln V), and the shape and atoms relaxed, the pressure changes by +1.27 and −1.14 GPa, which is a bulk modulus of 60.4 GPa. Each 1% of volume changes a by 0.40%, b by 0.26% and c by 0.31%, and the angles too.", "The r²SCAN gap changes by +79 meV when squeezed and by −76 meV when stretched, so dE/d ln V is −3.89 eV and dE/dP is 64.5 meV per GPa.", "The gap stays direct, so the least direct gap has nearly the same slope."]}, "run_times": {"this_property": ["r²SCAN relaxation in a fixed cell, 9 runs (30 atoms, 140 k-points): from 14 s (1 step) to 28 s (5 steps) on 16 vCPUs (AMD EPYC), summing to 3.0 min.", "r²SCAN single point with band energies, 3 runs (30 atoms, 36 k-points, bands at 55 k-points): 8 to 9 s each on 16 vCPUs (AMD EPYC), summing to 26 s.", "Together these used 55 vCPU-minutes."]}}